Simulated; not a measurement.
{"formula": "In3Se2", "space_group": "Fdd2", "property": "surface energy and work function", "of": {"face": "(1 0 1)", "terminations": ["Se, with 2 In at 1.50 Å beneath it as cut", "In, with Se at 0.40 Å beneath it as cut"]}, "method": {"name": "r²SCAN+rVV10 on a slab", "program": "dft", "known_error": "In our r²SCAN tests, work functions were 0.2 eV too low on average and up to 0.7 (37 faces of 16 crystals), and five elements' mean surface energies within 21% of measurement; compounds' are untested."}, "notes": ["The surface stress is rough: in our test on one face of a metal, it went from 0.8 to 1.9 N/m with the mesh and the thickness.", "The slab's two sides differ, so its energy and stress are their means, and any pair of numbers is in the order of the terminations.", "The slab is bare and stoichiometric. A learned potential (PET-OMat) chose its cut and starting positions, from which r²SCAN+rVV10 relaxed it, with its middle held. A reconstruction may have been missed, and no other thickness was tried."], "caution": "Some of these results are doubtful; see the notes after them.", "values": {"mean_surface_energy_J_per_m2": 0.41, "work_function_eV": [4.6, 4.49], "mean_tensile_surface_stress_averaged_over_directions_N_per_m": 0.1, "outer_atoms_move_out_from_slab_middle_A": [{"Se": 0.74}, {"In": 0.23}]}, "structure": {"cell": {"a": 12.153, "b": 13.125, "c": 6.391}, "sites": [["In", "8a", 0, 0, 0], ["In", "16b", 0.0522, 0.1451, 0.4595], ["Se", "16b", 0.1034, 0.1922, 0.8751]], "relaxed_in": "r²SCAN+rVV10", "starting_structure": "a calculated one from the Alexandria database", "slab": {"atoms": 40, "thickness_A": 11.3, "surface_cell": {"a": 6.87, "b": 13.12, "gamma": 90.0}}}, "ground_state": {"method": "r²SCAN+rVV10", "program": "dft", "energy_above_hull_meV_per_atom": 99, "magnetic_order": "none"}, "notes_on_the_results": {"notes": ["Relaxing moves In atoms by up to 1.5 Å, so the values are of a face that has rearranged, and may no longer end as it was cut.", "The cut breaks 11.1 In–Se (2.80 to 3.08 Å) and 2.2 In–In (3.08 Å) bonds per nm², besides 6.7 In–In (3.47 to 3.56 Å) contacts, for the two new faces together.", "Another cut of this face gives 0.48 J/m², as the mean of its two sides.", "The remaining notes are on the crystal's structure and ground state.", "Another structure of this formula, one from Alexandria in space group R-3m, lies 57 meV per atom below the crystal."]}, "run_times": {"this_property": ["The learned potential PET-OMat, first guess at the structure, which DFT may not use (10 atoms): 12 s on 4 vCPUs (AMD EPYC).", "The learned potential PET-OMat, screening and relaxations of candidate slabs, 3 runs (at most 112 atoms): from 74 s (1 face) to 6.3 min (13 faces) on 16 vCPUs, summing to 9.2 min.", "r²SCAN+rVV10 relaxation in a fixed cell, 6 runs (cell with vacuum): from 64 s (40 atoms, 18 k-points, 7 steps) to 3.5 min (60 atoms, 15 k-points, 10 steps) on 16 vCPUs, summing to 13 min.", "r²SCAN+rVV10 single point, 11 runs: from 30 s (10 atoms, 832 k-points) to 4.0 min (60 atoms, 32 k-points, cell with vacuum) on 16 vCPUs, summing to 21 min.", "Together these used 12 vCPU-hours.", "These runs were for 6 cuts of its faces together."]}}